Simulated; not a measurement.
{"formula": "BaMoO3", "space_group": "C222_1", "property": "dielectric response", "method": {"name": "r²SCAN+U (U = 2.7 eV on Mo) finite displacements for the vibrations and the Born charges, by forces and Berry phases, and PBEsol+U (U = 4.38 eV on Mo) perturbation theory for the electronic permittivity, at 0 K, in its magnetic order and averaged over that order's domains", "program": "dft", "known_error": "In our tests on magnetic insulators, nearly all with a U, PBEsol's electronic permittivity on its own structures was typically 17% above the measured one (17 crystals, whose mean errors ran from 5 to 40%), and in CrN, where it stood in as it does here, both permittivities were about 35% above those of one measured film, but no tested crystal had a moment on a 4d or 5d metal."}, "notes": ["The indices and the reflectance, at normal incidence, hold well below the gap and above the vibrations, and the polarisability is by Clausius and Mossotti's relation. A single permittivity is a mean over directions, and the single index and the reflectance follow from the mean electronic permittivity. The principal indices are listed lowest first, and the birefringence is their spread.", "Tensors have x along a and y in the plane of a and b, and a Born tensor is that of the atom at its site's listed position, with a row for each direction of the field. An element's sites are numbered in the structure's order.", "The listed frequencies are harmonic, at Γ and transverse, with each degenerate set given once. Stability away from Γ wasn't calculated.", "The remaining notes are on the crystal's structure and ground state.", "The gap in r²SCAN+U may be too narrow, but a U on Mo or W can also open a gap in a crystal that is really a metal.", "r²SCAN+U can choose the wrong magnetic order, or give one to a crystal that really has none.", "With a U, an order of the d orbitals can distort a crystal far more than it really does."], "caution": "Some of these results are doubtful; see the notes after them.", "values": {"static_permittivity": null, "electronic_permittivity": 6.87, "ionic_permittivity": null, "refractive_index": 2.62, "principal_refractive_indices": [2.387, 2.665, 2.795], "birefringence": 0.409, "reflectance_below_the_gap": 0.2, "electronic_polarisability_Å3_per_formula_unit": 11.4, "static_permittivity_tensor": null, "electronic_permittivity_tensor": [[5.7, 0, 0], [0, 7.1, 0], [0, 0, 7.81]], "born_charges_e": [{"site": "Ba1", "mean": 3.03, "tensor": [[3.14, 0, 0], [0, 3.25, 0.43], [0, -0.08, 2.71]]}, {"site": "Ba2", "mean": 2.78, "tensor": [[2.83, 0, 0.16], [0, 2.75, 0], [0.04, 0, 2.77]]}, {"site": "Mo", "mean": 4.84, "tensor": [[4.13, 0.56, -0.56], [0.59, 4.39, -0.29], [-0.64, 0.29, 6.01]]}, {"site": "O1", "mean": -2.33, "tensor": [[-1.41, 0, 0], [0, -3.08, 0.84], [0, 1.44, -2.48]]}, {"site": "O2", "mean": -2.68, "tensor": [[-1.61, 0, 0.14], [0, -2.83, 0], [0.19, 0, -3.61]]}, {"site": "O3", "mean": -2.45, "tensor": [[-2.41, -0.47, 0.08], [-0.21, -1.85, -0.15], [0.26, -0.07, -3.07]]}, {"site": "O4", "mean": -2.8, "tensor": [[-3.19, 1.02, 1.38], [1.97, -2.58, -1.57], [1.28, -0.76, -2.64]]}], "infrared_active_frequencies_cm-1": [30, 35, 53, 74, 83, 98, 102, 102, 111, 116, 120, 122, 143, 155, 191, 194, 198, 209, 219, 239, 254, 265, 279, 299, 315, 315, 327, 357, 363, 373, 385, 391, 399, 405, 514, 517, 541, 541, 589, 598, 608, 623, 682, 710], "permittivity_that_each_adds": null, "other_optical_frequencies_cm-1": [40, 83, 118, 187, 202, 233, 264, 308, 336, 399, 526, 605, 623], "highest_polar_longitudinal_frequency_cm-1": 725}, "structure": {"cell": {"a": 5.899, "b": 10.099, "c": 9.685}, "sites": [["Ba", "4a", 0.0025, 0, 0], ["Ba", "4b", 0, 0.6729, 0.25], ["Mo", "8c", 0.0001, 0.3361, 0.3862], ["O", "4a", 0.5036, 0, 0], ["O", "4b", 0, 0.182, 0.25], ["O", "8c", 0.2337, 0.4132, 0.2568], ["O", "8c", 0.247, 0.2509, 0.0056]], "relaxed_in": "r²SCAN+U (U = 2.7 eV on Mo)", "starting_structure": "a calculated one from the Open Quantum Materials Database"}, "ground_state": {"method": "r²SCAN+U", "program": "dft", "energy_above_hull_meV_per_atom": 73, "magnetic_order": "antiferromagnetic"}, "notes_on_the_results": {"notes": ["Perturbation theory here doesn't take r²SCAN with spin, so the electronic permittivity is PBEsol+U's, on the same structure. HSE06 gave no electronic permittivity. One of its runs stopped before its end. So PBEsol stood in for HSE06, with a U of 4.38 eV on Mo. In our tests PBEsol+U's value was 8 to 34% above HSE06's in seven magnets, and 81% in one with a narrow gap, so it doesn't compare well with another crystal's in HSE06.", "The static permittivity is too unsure to count as a result. A polar vibration, at 30 cm⁻¹, is too near zero to tell whether the crystal would distort, since for such a vibration a real frequency under 60 cm⁻¹ can't be told from an imaginary one. As calculated, the static permittivity would be 17.8 along a, 21.1 along b and 73.9 along c, with a mean of 37.6. The polar vibrations' mean frequency, weighted by what each adds and taken over inverse squares, is only roughly 40 cm⁻¹.", "The lowest optical vibration's kinetic energy is 71% Ba, 18% Mo and 12% O, and the highest one's 97% O.", "With so narrow a gap the electronic permittivity can be far off.", "For comparison, the crystal was relaxed again and calculated wholly in PBEsol, with a U of 4.38 eV on Mo. Its volume there is 2.3% smaller. Its gap on the k-mesh is then 1.18 eV. That gives a mean electronic permittivity of 7.08 and no firm static one, with the lowest vibration at 16 cm⁻¹. That relaxation, and any run in PBEsol with phonons or Berry phases, count in this record's times, but not in its values.", "The remaining notes are on the crystal's structure and ground state.", "The crystal's relaxation began in space group P6_3/mmc with 20 atoms in the primitive cell, and didn't keep that symmetry.", "The crystal lies 73 meV per atom above another structure of this formula, one built by analogy with a form of SrMoO₃, in space group P4/mmm.", "Another structure of this formula, one from the Materials Project in space group P4/mmm, lies 54 meV per atom below the crystal.", "A U works against bonds between atoms of Mo or W, and favours moments in their place: in our tests with r²SCAN, it removed the pairs of MoO₂'s measured structure, and took the real La₂Mo₂O₇ from 9 to 67 meV per atom above the hull. This crystal has such bonds, so its energy above the hull is probably too high. Here such atoms have moments and lie near enough to bond, so those moments, the structure and any gap may be false."]}, "run_times": {"this_property": ["r²SCAN+U finite-difference Γ-point phonons with their ground state (40 atoms, 54 k-points, spin-polarised): 56 min on 16 vCPUs (AMD EPYC).", "r²SCAN+U single point with Berry-phase polarisation, 61 runs (40 atoms, 112 k-points, spin-polarised): 86 s to 5.0 min each on 16 vCPUs (AMD EPYC), summing to 3.4 h.", "HSE06 single point (40 atoms, 16 k-points, spin-polarised): 2.3 h on 16 vCPUs (AMD EPYC).", "HSE06 DFPT permittivity and Born charges with their ground state, unfinished (40 atoms, 16 k-points, spin-polarised): 10 h on 32 vCPUs (AMD EPYC).", "PBEsol+U single point, 2 runs (40 atoms, 16 k-points, spin-polarised): 50 to 67 s each on 4 vCPUs (AMD EPYC).", "PBEsol+U search for the lowest filling of the orbitals (40 atoms, 6 k-points, spin-polarised, light settings): 11 min on 4 vCPUs (AMD EPYC).", "PBEsol+U single point (40 atoms, 72 k-points, spin-polarised): 69 s on 16 vCPUs (AMD EPYC).", "PBEsol+U single point with band energies, 3 runs (40 atoms, 72 k-points, spin-polarised): from 78 s (bands at 24 k-points) to 2.3 min (bands at 69 k-points) on 16 vCPUs (AMD EPYC), summing to 5.2 min.", "PBEsol+U DFPT permittivity and Born charges with their ground state (40 atoms, 54 k-points, further k-points of its own for the field's response, spin-polarised): 4.1 min on 16 vCPUs (AMD EPYC).", "PBEsol+U relaxation, 2 runs (40 atoms, spin-polarised): 66 s (72 k-points, 2 steps) and 2.2 min (16 k-points, 15 steps) on 16 vCPUs (AMD EPYC).", "PBEsol+U single point with band energies, 3 runs (40 atoms, 72 k-points, spin-polarised): from 1.7 min (bands at 30 k-points) to 2.9 min (bands at 68 k-points) on 16 vCPUs (AMD EPYC), summing to 6.9 min.", "PBEsol+U DFPT Γ-point phonons, permittivity and Born charges with their ground state (40 atoms, 54 k-points, further k-points of its own for the field's response, spin-polarised): 38 min on 16 vCPUs (AMD EPYC).", "Together these used 443 vCPU-hours."]}}